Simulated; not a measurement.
{"formula": "Mg2Ge", "space_group": "Fm-3m", "property": "relaxed structure and ground state", "method": {"name": "r²SCANh", "program": "dft", "in_general": "The crystal is relaxed with density functional theory in a plane-wave PAW code, using r²SCANh, a hybrid of r²SCAN with a tenth of exact exchange, with spin. DFT starts from a learned potential's guess (PET-MAD or PET-OMat) where that lies near the starting structure, and from the starting structure too where the guess goes far. A few collinear magnetic orders are tried wherever a moment survives, and the relaxation keeps the starting symmetry unless such an order lowers it. All this is at 0 K, for perfectly ordered crystals, without zero-point energy, spin–orbit coupling, a Hubbard U or long-range dispersion forces. Here r²SCAN relaxes each crystal first and searches its magnetic orders. r²SCANh then relaxes it again on a coarser k-mesh, and its energy is corrected to the usual mesh by the change that r²SCAN shows between the two. That leaves an error of about 2 meV per atom in an insulator, and up to 20 in a metal. Where both functionals give a crystal no moments and a gap of over 0.15 eV, and r²SCAN shows that the coarser mesh displaces its structure, that is corrected in the same way."}, "structure": {"cell": {"a": 6.356}, "sites": [["Mg", "8c", 0.25, 0.25, 0.25], ["Ge", "4a", 0, 0, 0]], "relaxed_in": "r²SCANh", "starting_structure": "a measured one from the Crystallography Open Database", "before_relaxation": {"space_group": "Fm-3m", "cell": {"a": 6.378}, "sites": [["Mg", "8c", 0.25, 0.25, 0.25], ["Ge", "4a", 0, 0, 0]]}}, "values": {"volume_Å3_per_atom": 21.39, "density_g_per_cm3": 3.14, "formation_energy_eV_per_atom": -0.364, "band_gap_eV": 0.76, "least_direct_gap_eV": 2.08, "magnetic_order": "none"}, "measured": ["Measured at an unlisted temperature: a = 6.378 Å (Wyckoff, Crystal Structures, volume 1, 1963; COD 9009014). That cell is probably in the old kX units, and so may be 0.2% too short. The relaxed volume is 1.0% smaller."], "notes_on_the_results": {"notes": ["Relaxed Mg₂Ge: space group Fm-3m, 3 atoms in the primitive cell, 21.39 Å³ per atom, 3.14 g/cm³", "Neighbours: Mg has 4 Ge at 2.75 Å and 6 Mg at 3.18 Å. Ge has 8 Mg at 2.75 Å [cube].", "Formation energy: −0.364 eV per atom, from hcp Mg (space group P6_3/mmc) and Ge (space group Fd-3m).", "Magnetism: no moments.", "r²SCAN had relaxed the crystal to 21.51 Å³ per atom.", "Band gap (r²SCANh): 0.76 eV, indirect, from Γ to X. The least direct gap is 2.08 eV, at Γ. On this structure r²SCAN's gap is 0.43 eV, and its least direct gap is 1.70 eV."]}, "run_times": {"this_calculation": ["The learned potential PET-MAD, first guess at the structure, which DFT may not use (3 atoms): 15 s on 4 vCPUs (AMD EPYC).", "r²SCAN single point, 4 runs (3 atoms): from 1 s (5×5×5 k-mesh) to 5 s (8×8×8 k-mesh) on 4 vCPUs (Intel Xeon), summing to 10 s.", "r²SCAN relaxation (3 atoms, 7×7×7 k-mesh, 2 steps): 7 s on 4 vCPUs (Intel Xeon).", "r²SCANh relaxation (3 atoms, 5×5×5 k-mesh, 3 steps): 7 s on 16 vCPUs (Intel Xeon).", "r²SCAN single point with band energies, 3 runs (3 atoms, 7×7×7 k-mesh): from 2 s (bands at 72 k-points) to 4 s (bands at 12 k-points) on 4 vCPUs (Intel Xeon), summing to 8 s.", "r²SCANh single point (3 atoms, 6×6×6 k-mesh): 4 s on 16 vCPUs (Intel Xeon).", "r²SCANh single point with band energies (3 atoms, 6×6×6 k-mesh, bands at 1 k-point): 7 s on 16 vCPUs (Intel Xeon).", "Together these used 7.5 vCPU-minutes."]}}